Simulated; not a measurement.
{"formula": "SrAuIn6", "space_group": "P4/mmm", "property": "Bader charges", "method": {"name": "r²SCAN, with Bader's analysis of the density", "program": "our DFT code", "known_error": "In our tests on over 100 crystals, our DFT code's and VASP's mean charges of an element differed by 0.01 e in the median, and by about 0.3 e at most, in perchlorates, where our DFT code's match a calculation with all the electrons."}, "notes": ["Sites are numbered by element in the order of the structure's list, and are given only where an element's atoms differ by 0.05 e or more.", "A Bader charge is not an oxidation state: in a salt it's usually smaller, and in an alloy it also counts how the atoms share the space.", "Our own script averages the atoms' charges, and gives any maximum of the density on a bond between two like atoms of a non-metal or metalloid to those atoms.", "Electrons between the atoms, as in an electride, count as an atom's unless the density has a maximum there.", "The values leave out spin–orbit coupling."], "structure": {"cell": {"a": 4.859, "c": 9.129}, "sites": [["Sr", "1a", 0, 0, 0], ["Au", "1b", 0, 0, 0.5], ["In", "2h", 0.5, 0.5, 0.151], ["In", "4i", 0, 0.5, 0.3314]], "relaxed_in": "r²SCAN", "starting_structure": "a calculated one from the Alexandria database"}, "values": {"mean_charges_e": {"Sr": 1.41, "Au": -1.07, "In": -0.06}, "charges_of_unlike_sites_e": {"In1": -0.52, "In2": 0.18}, "mean_basin_volumes_Å3": {"Sr": 22.7, "Au": 26.6, "In": 27.7}}, "ground_state": {"method": "r²SCAN", "program": "our DFT code", "energy_above_hull_meV_per_atom": 10, "magnetic_order": "none"}, "run_times": {"this_property": ["Our DFT code, r²SCAN single point with Bader charges (8 atoms, 392 k-points): 23 s on 4 vCPUs (AMD EPYC)."]}}